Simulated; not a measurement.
{"formula": "KLiPtCl6", "space_group": "P312", "property": "refractive index and optical absorption", "method": {"name": "r²SCAN+rVV10 by independent particles, moved to HSE06's gap, without excitons, local fields, phonons or spin–orbit coupling", "program": "dft", "known_error": "In our tests on 54 crystals with direct gaps over 1.2 eV, it missed the refractive index measured below the gap by 3% on average, while Abbe numbers were about a quarter too high, and absorption near the edge was often only half the measured."}, "notes": ["If p, d or f levels of Pt form a band edge, spin–orbit coupling mixes them, which can brighten a weak or forbidden transition, though not one that parity forbids.", "If this gap lies between the filled and the empty d levels of Pt, excitations within that shell can absorb light far below it.", "The onsets share the error of HSE06's gap. We have no test on such crystals, and in our tests on nine compounds of Pd, Pt or Ir without moments, none an oxide, fluoride or chloride, HSE06 missed the measured gap by 0.3 eV on average, either way.", "Coordinates of k are in the reciprocal axes of the conventional cell.", "The remaining notes are on the crystal's structure and ground state.", "In our tests on compounds of Rh, Ir, Pd, Pt or Au with oxygen or a halogen, the gap in r²SCAN+rVV10 was typically 30 to 50% narrower than HSE06's, which may itself be too wide.", "With spin–orbit coupling a gap in r²SCAN+rVV10 is usually too narrow, so it needn't be nearer the real one than the gap without."], "caution": "Some of these results are doubtful; see the notes after them.", "structure": {"cell": {"a": 6.288, "c": 6.82}, "sites": [["K", "1a", 0, 0, 0], ["Li", "1d", "1/3", "2/3", 0.5], ["Pt", "1f", "2/3", "1/3", 0.5], ["Cl", "6l", 0.3736, 0.0224, 0.6976]], "relaxed_in": "r²SCAN+rVV10", "starting_structure": "a calculated one from the Alexandria database"}, "values": {"refractive_index_at_long_wavelengths": 1.87, "electronic_permittivity": 3.51, "refractive_index_at_589_nm": 1.94, "refractive_index_at_589_nm_by_polarisation": {"across c": 1.96, "along c": 1.91}, "birefringence_at_long_wavelengths": 0.035, "birefringence_at_589_nm": 0.049, "abbe_number": 15, "onset_of_direct_absorption_at_1_per_μm_eV": 3.53, "onset_above_band_gap_eV": 0.07, "onset_of_direct_absorption_at_10_per_μm_eV": 3.65, "direct_absorption_at_589_nm_per_μm": 0, "efficiency_of_an_ideal_solar_cell_0.5_μm_thick_by_direct_absorption_percent": 1.2}, "ground_state": {"method": "r²SCAN+rVV10", "program": "dft", "energy_above_hull_meV_per_atom": 60, "magnetic_order": "none"}, "notes_on_the_results": {"notes": ["Every transition is moved up by 1.10 eV, which makes the least direct gap 3.48 eV, as in HSE06. The band gap in HSE06 is 3.46 eV, and without phonons nothing is absorbed between the two.", "The transition across r²SCAN+rVV10's least direct gap, at a point near k = (0.67, −0.33, 0.17), is weak: its Kane energy 2|p|²/m is 0.01 eV, as a mean over polarisations (0.00 across c and 0.04 along c). The first transition at that point whose mean Kane energy is 1 eV or more lies 2.66 eV higher.", "The polarisations' onsets lie close together: their spread, from where one reaches 1 per μm to where all do, is 0.03 eV.", "Up to 10 eV, the mean ε₂, smoothed by 0.1 eV, has 5 peaks, of which the lowest in energy and the most prominent are 1.7 at 3.8 eV, 1.7 at 4.1 eV, 5.5 at 4.8 eV and 10 at 6.3 eV.", "Spin–orbit coupling, which is left out, narrows the least direct gap by 0.11 eV, and may move the onsets by as much."]}, "run_times": {"this_property": ["HSE06 single point with band energies (9 atoms, 4×4×4 k-mesh, bands at 5 k-points): 27 s on 16 vCPUs (AMD EPYC).", "r²SCAN+rVV10 single point with independent-particle optics (9 atoms, 81 k-points, 84 bands, k·p interpolation between the k-points): 47 s on 4 vCPUs (Intel Xeon).", "r²SCAN+rVV10 single point with independent-particle optics (9 atoms, 81 k-points, 1 k-point for the optics, 22 empty bands): 28 s on 4 vCPUs (Intel Xeon).", "Together these used 12 vCPU-minutes."]}}